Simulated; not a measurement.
{"fragment": "SiH3SiHSiH3", "formula": "Si3H7", "covered_by": "CO*, 6 in the cell, or 6.2 a nm²", "face": "CsCl-type RuSi(110)", "about": "Part of a network of reactions for the thermal atomic layer deposition of RuSi on itself. The slab was cut from the crystal at rev-vdW-DF2's lattice (a = 2.931 Å), and is 6.3 Å thick, with its lowest 50% of atoms held and Ru and Si outermost. In rev-vdW-DF2 it had the lowest surface energy of 8 endings of 5 low-index faces that aren't polar, each in its smallest cell, at chemical potentials midway between those of the film's equilibria with its two neighbouring solids. In rev-vdW-DF2's tests of this slab with Cl, CO and an adatom, a finer k-mesh than the energies' moved an energy of adsorption by up to 0.03 eV (1.5%), a wider cell (where the site was the same) by 0.02 eV (1.1%), and more held layers by 0.04 eV (2.2%), where the percentages are of those energies' mean size. The film is taken to be this form of the crystal, though it may grow in another, or be amorphous.", "method": "Plane-wave PAW DFT in our DFT code. rev-vdW-DF2 made the structures and vibrations, from starts that learned potentials proposed, and r²SCAN+rVV10, optB88-vdW and RPBE are single points on those structures. optB88-vdW is close kin to rev-vdW-DF2, so their agreement shows little. RPBE has no dispersion, so it binds large fragments too weakly, to the slab and to each other. A star marks what is adsorbed. Energies are electronic, with no zero-point energy unless they say so. PET-MAD ran with D3 dispersion. The slab is Ru32Si32, with its lowest 32 atoms held, in a cell of 0.97 nm² by 25 Å, with a dipole correction. Its k-mesh is 2×2 shifted for structures and 3×3 for energies, which are extrapolated from a Gaussian smearing of 0.2 eV. Each energy had a search for lower electronic states. rev-vdW-DF2's also tested for a magnet, and the other methods have spin only where it found one. In a bond or a structure the slab's atoms are marked (s) and the layer's (l), and z is from the slab's highest atom under the layer alone. Atoms count as bonded within 1.22 times the sum of their covalent radii plus 0.1 Å, and hollows of different stacking aren't told apart. Wavenumbers are with the slab held still, so by the reduced mass the stretch of a bond to one of its atoms is too low, by up to about half where that atom is much the lighter. The layer is held still too, so the stretch of a heavy atom's bond to one of its light atoms can be several times too low. The layer's copies are spectators, and whatever the equation names is added to them. Every structure has that same count, which stay whole on the slab but are arranged anew, and its energy is taken against the layer alone, as its own search arranged it, which needn't be the lowest way. What is added can squeeze the spectators into the rest of a small cell, which can cost more than on a wide face at this coverage. Only a metal atom that is added, bare or in a complex, may bond to spectators, and not if one of its ligands is their like. Any other bond to one counts as another species, and so as another step. Whether such a layer would form, or last at a process's temperature, isn't tested here.", "the_layer_alone_in_rev-vdW-DF2": {"copies_by_their_bonds": {"C to 1 Ru": 6}}, "known_errors": ["Against 9 binding energies of H, O and small molecules on Ru, Rh and Ir, derived from measurements, the mean absolute error was 0.33 eV (29% of the mean size) in rev-vdW-DF2, 0.49 (43%) in r²SCAN+rVV10, 0.33 (29%) in optB88-vdW and 0.29 (25%) in RPBE. In rev-vdW-DF2, all of them were too strong. RPBE's error is mostly that of NH₃ and two alkanes, which it binds too weakly or not at all. In rev-vdW-DF2, 7 differences between them of over 0.2 eV (0.61 on average) were 25% off, and 100% had the right sign. So rev-vdW-DF2 missed our pass mark (0.2 eV and 25%, with differences under 50% off and 85% right in sign). Trends between faces are barely tested. No measured case had a halogen, a precursor or a large ligand, or was on Mo or a compound.", "That check is of clean faces. Among spectators only two values were checked, water's binding among O on Ru and CO's barrier to burning among O on Rh (with 0.44 of a layer, against the measured 0.5), and the mean absolute error was 0.18 eV (20% of the mean size) in rev-vdW-DF2, 0.33 (37%) in r²SCAN+rVV10, 0.18 (21%) in optB88-vdW and 0.27 (30%) in RPBE. These are too few for a pass.", "A lower arrangement may exist. A fragment that is no step's reactant has seldom had such a start.", "Of 161 random states and tops on covered faces, a search twice as long from another seed found one lower by over 0.1 eV for 29 (18%), by 1.12 eV at most, and only a higher one for 25. It found one for 1 of the 2 that had none.", "In 14 random cases with no spin in the narrower cells, VASP's r²SCAN+rVV10 gave the saddles' heights over their two ends within 0.008 eV of this program's on average (1.0% of their mean size), and 0.04 eV at worst."], "search": "The learned potential PET-MAD relaxed 72 starts, and then 32 changes to the lowest. One more had DFT's state on the clean face, held while the spectators settled. Some were set aside, as it bonded to a spectator (21 starts); it broke up (18 starts). Another learned potential relaxed the lowest again. DFT relaxed 5 of the proposed structures.", "reaction": "3 SiH4(g) → SiH3SiHSiH3* + 2.5 H2(g)", "its_energy_eV": {"covered": {"rev-vdW-DF2": -0.96, "r²SCAN+rVV10": -1.15, "optB88-vdW": -0.87, "RPBE": 0.68, "range": "1.83 eV, 200% of their mean size (0.28 eV without RPBE)", "signs": "differ, but only by RPBE's"}, "clean": {"rev-vdW-DF2": -3.13, "r²SCAN+rVV10": -3.45, "optB88-vdW": -2.6, "RPBE": -1.67}}, "rise_from_the_clean_face_eV": {"rev-vdW-DF2": 2.16, "r²SCAN+rVV10": 2.31, "optB88-vdW": 1.73, "RPBE": 2.35, "range": "0.62 eV, 29% of their mean size (0.58 eV without RPBE)", "signs": "agree"}, "in_rev-vdW-DF2": {"bonded": "Si to 2 Ru; H to 1 Ru", "bonded_on_the_clean_face": "Si to 2 Ru and 1 Si (×2); H to 1 Ru (×3); Si to 2 Ru", "bonds_to_the_slab_Å": {"Si5–Ru(s)": [2.44, 2.72], "H6–Ru(s)": [1.82]}, "own_bonds_Å": {"Si1–H2": 1.5, "Si1–H3": 1.49, "Si1–H4": 1.48, "Si1–Si5": 2.36, "Si5–H6": 1.65, "Si5–Si7": 2.37, "Si7–H8": 1.49, "Si7–H9": 1.48, "Si7–H10": 1.49}, "bader_charge_e": 0.14, "bader_charges_e": {"Si1": 2.0, "Si5": 0.47, "Si7": 1.99}, "work_function_eV": {"the_layer_alone": 5.67, "with_it": 5.38}, "wavenumbers_cm-1": "62 74 89 108 126 141 173 210 230 375 411 425 452 497 497 533 814 841 895 911 918 933 1222 1388 2139 2151 2154 2173 2246 2290", "to_the_nearest_spectators_Å": ["H9–C(l) 2.60", "H4–C(l) 2.60", "H4–C(l) 2.61"], "structure_Å": "Si1 0.00 0.00 3.65; H2 0.54 1.17 4.42; H3 -0.92 -0.79 4.52; H4 1.13 -0.85 3.23; Si5 -1.35 0.96 1.98; H6 -2.38 -0.30 1.68; Si7 -2.58 2.20 3.58; H8 -2.06 3.60 3.56; H9 -4.04 2.19 3.37; H10 -2.29 1.60 4.91; Ru(s) -2.37 -0.41 -0.13; Ru(s) -0.73 1.89 -0.20; C(l) -6.11 2.35 1.79; C(l) 1.47 -3.00 1.81; C(l) 3.28 -0.48 1.80"}, "doubts": ["Some of these results are doubtful; see the notes after them."], "notes_on_the_results": {"doubts": ["In rev-vdW-DF2 1 of 5 starts of SiH3SiHSiH3* didn't stay as they were. The lowest of those became SiH3SiHSiH2* + H*, 2.39 eV above the given state, which may be short-lived.", "In rev-vdW-DF2 1 of 6 starts of SiH3SiHSiH3* on the clean face didn't stay as they were. The lowest of those became SiH3SiHSiH2* + H*, 0.81 eV above the given state, which may be short-lived."]}, "run_times": ["a search for a fragment's layers with the learned potential PET-MAD (92 atoms): 1,372 s on 16 vCPUs (AMD EPYC).", "anneals by molecular dynamics, and relaxations with a learned potential, and not DFT (76 atoms): 104 s on one shared H100.", "relaxations with a learned potential, and not DFT, 2 runs (76 to 86 atoms): 1 to 2 s each on one shared H100.", "rev-vdW-DF2 relaxation of a slab in our DFT code, 10 runs (76 to 86 atoms): 76 to 520 s each on 16 vCPUs (AMD EPYC, Intel Xeon).", "rev-vdW-DF2 single point on a slab in our DFT code, with a search for lower electronic states, 5 runs (76 to 86 atoms): 21 to 244 s each on 16 vCPUs (AMD EPYC).", "a search for a fragment's poses with the learned potential PET-MAD (74 atoms): 534 s on 16 vCPUs (AMD EPYC).", "a search for a fragment's poses among spectators with the learned potential PET-MAD (86 atoms): 283 s on 16 vCPUs (AMD EPYC).", "a search for spectators' places around a held fragment with the learned potential PET-MAD (86 atoms): 100 s on 16 vCPUs (AMD EPYC).", "r²SCAN+rVV10 single point on a slab in our DFT code, with a search for lower electronic states, 2 runs (76 to 86 atoms): 108 to 147 s each on 16 vCPUs (AMD EPYC, Intel Xeon).", "optB88-vdW single point on a slab in our DFT code, with a search for lower electronic states, 2 runs (76 to 86 atoms): 35 to 60 s each on 16 vCPUs (AMD EPYC, Intel Xeon).", "RPBE single point on a slab in our DFT code, with a search for lower electronic states, 2 runs (76 to 86 atoms): 24 to 74 s each on 16 vCPUs (AMD EPYC, Intel Xeon).", "rev-vdW-DF2 force constants of an adsorbate by finite differences in our DFT code, 2 runs (86 atoms): 428 to 480 s each on 16 vCPUs (Intel Xeon)."]}